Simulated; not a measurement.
{"formula": "MoS2", "space_group": "R3m", "property": "a dopant's or impurity's charge states, levels and formation energy", "of": {"defect": "F on S's site", "site": ["S", "3a", 0, 0, 0.417]}, "series": ["Guests on S's site in MoS2 (R3m)", "F on S's site in different crystals"], "results": {"r²SCAN+rVV10": {"method": {"name": "r²SCAN+rVV10 supercell at one k-point, searched from several starting structures in PBEsol, corrected for its size, and set against HSE06's band edges, with the energies of the states that are stable or nearly so from a larger supercell of 96 atoms at four k-points", "program": "VASP 6.6.1 for the supercells and the alignment of the band edges, and our DFT code for the host's permittivities, gap in HSE06 and competing phases, with our own scripts for the search, the relaxations and the size correction", "known_error": "As it's run here, 16 levels of single donors were 0.12 eV from measured ones on average, or 39% of their mean depth. It gave no value for 4 more, which may be the harder ones. The tests of the method as it's run here weren't blind: the calculation, and our rules for which values count, were refined after results on those cases had been seen, though nothing was fitted to them. With earlier builds and no larger supercell, a blind test missed our pass mark on 20 donors, whose depths were 0.15 eV from measured ones on average (75% of the mean depth). Formation energies were checked only for 8 interstitial 3d metals in Si, and were 0.43 eV (16%) from measured ones on average, and mostly too low.", "formation_energies": "They are VASP's, all raised by 0.03 eV, which is our DFT code's difference from it on single points at a charge of +1, each with its own elements. That is because VASP's PAW files here are lighter."}, "values": {"host_band_gap_in_HSE06_eV": 1.43, "stable_charges": [1, 0, -1], "transition_levels": [{"charges": "+1/0", "above_valence_band_eV": 0.75, "below_conduction_band_eV": 0.68}, {"charges": "0/-1", "above_valence_band_eV": 1.31, "below_conduction_band_eV": 0.12}], "formation_energy_with_fermi_level_at_valence_band_top_eV": {"+1": 0.68, "0": 1.43, "-1": 2.74}, "formation_energy_with_fermi_level_in_mid_gap_eV": 1.39, "growth_for_these_energies": {"favours_the_defect": "most", "chemical_potentials_from_elements_at_0_K_eV": {"F": -3.49, "S": -1.49}, "in_equilibrium_with": ["elemental Mo", "solid MoF₃ from the Materials Project"]}, "unpaired_electrons": {"+1": 0, "0": 1, "-1": null}, "capture_of_a_carrier": {"check_of_the_relaxation_energy": {"method": "r²SCAN+rVV10 in VASP, on its own structures, corrected for each cell's size", "in_the_first_supercell_at_one_k_point_eV": 0.36, "in_96_atoms_with_four_k_points_eV": 0.36}, "charge_before": 0, "captures": "hole", "zero_phonon_line_eV": 0.75, "relaxation_energy_eV": 0.36, "mean_phonon_energy_meV": 24, "huang_rhys_factor": 14.9, "classical_barrier_to_nonradiative_capture_eV": 0.1, "emission_peak_if_radiative_eV": 0.39, "emission_width_at_300_K_eV": 0.33}}, "bader_charges": {"method": "Bader's partition of r²SCAN+rVV10's density in our DFT code, on VASP's structures and spins, in units of e. They are usually much smaller than formal charges.", "by_the_cell's_charge": {"+1": {"guest": -0.7, "atom_that_it_replaces": -0.66, "nearest_neighbours": [{"element": "Mo", "count": 3, "mean_charge": 1.39, "in_the_perfect_crystal": 1.33}]}, "0": {"guest": -0.72, "atom_that_it_replaces": -0.66, "nearest_neighbours": [{"element": "Mo", "count": 2, "mean_charge": 1.4, "in_the_perfect_crystal": 1.33}]}, "−1": {"guest": -0.73, "atom_that_it_replaces": -0.66, "nearest_neighbours": [{"element": "Mo", "count": 2, "mean_charge": 1.37, "in_the_perfect_crystal": 1.33}]}}}, "second_code": {"method": "Our DFT code repeated the stable states in r²SCAN+rVV10 as single points on VASP's structures and spins, with its own PAW files and its own energies of the elements. It then searched each for a lower electronic state, with the spin free and the atoms held. The structures, the band edges, any change in a larger supercell and any hydrogen-like estimate are taken from the first calculation, so those aren't checked.", "levels_above_valence_band": {"(+1/0)": {"VASP_eV": 0.75, "dft_eV": 0.75, "difference_as_percent_of_the_gap": -0.4}, "(0/−1)": {"VASP_eV": 1.31, "dft_eV": 1.31, "difference_as_percent_of_the_gap": 0.2}}, "formation_energy_from_the_elements_in_mid_gap": {"VASP_eV": -0.64, "dft_eV": -0.61, "difference_as_percent": 4.7}, "search_by_charge": {"+1": "It found no state more than 0.05 eV lower.", "0": "It found no state more than 0.05 eV lower.", "−1": "It found no state more than 0.05 eV lower."}}, "g0w0": {"method": "Our DFT code ran G₀W₀ from r²SCAN, without spin–orbit coupling, on the host's own cell, with a k-mesh of 9×9×4, and on the defect's closed shells, with the supercell's 48 sites and one k-point. A closed shell's quasiparticle gives the level with the atoms held, and our own code corrects that for the cell's size, taking its charge as a point. It also adds the change that treating the layers as dielectric slabs makes to r²SCAN+rVV10's level in that cell. VASP's energy of the relaxation that follows is added where an electron leaves, and subtracted where one arrives. A level that takes several electrons at once is the mean of its steps. These levels weren't converged in the cell's size or checked against measurements, and a d or f level can depend strongly on the functional from which G₀W₀ starts.", "host's_gap_eV": 1.37, "levels": {"(+1/0)": {"r²SCAN+rVV10's_level_as_percent_of_HSE06's_gap": 53, "G₀W₀'s_level_above_its_valence_band_eV": 0.68, "as_percent_of_its_gap": 49, "steps": [{"from_charge": 1, "to_charge": 0, "G₀W₀'s_level_with_the_atoms_held_eV": 0.91, "r²SCAN+rVV10's_relaxation_energy_eV": 0.23, "change_in_a_larger_supercell_eV": 0.01}]}, "(0/−1)": {"r²SCAN+rVV10's_level_as_percent_of_HSE06's_gap": 92, "G₀W₀'s_level_above_its_valence_band_eV": 1.19, "as_percent_of_its_gap": 87, "steps": [{"from_charge": -1, "to_charge": 0, "G₀W₀'s_level_with_the_atoms_held_eV": 0.95, "r²SCAN+rVV10's_relaxation_energy_eV": 0.2, "change_in_a_larger_supercell_eV": 0.04}]}}}}, "HSE06": {"method": {"name": "HSE06 supercell at one k-point, with the atoms relaxed from where r²SCAN+rVV10 left them after a search in PBEsol, and corrected for its size, with r²SCAN+rVV10's changes of energy in a larger supercell of 96 atoms at four k-points", "program": "Our DFT code, after the semilocal runs in VASP 6.6.1, with our own scripts for the search, the relaxations and the size correction", "known_error": "As it's run here, 19 levels of single donors were 0.10 eV from measured ones on average, or 32% of their mean depth. It gave no value for 1 more, which may be the harder ones. The tests of the method as it's run here weren't blind: the calculation, and our rules for which values count, were refined after results on those cases had been seen, though nothing was fitted to them. With an earlier build of VASP, no larger supercell and the atoms held, a blind test missed our pass mark on 20 donors, whose depths were 0.13 eV from measured ones on average (59% of the mean depth)."}, "values": {"host_band_gap_eV": 1.3, "stable_charges": [1, 0, -1], "transition_levels": [{"charges": "+1/0", "above_valence_band_eV": 0.55, "below_conduction_band_eV": 0.75}, {"charges": "0/-1", "above_valence_band_eV": 1.2, "below_conduction_band_eV": 0.1}], "capture_of_a_carrier": {"check_of_the_relaxation_energy": {"method": "r²SCAN+rVV10 in VASP, on its own structures, corrected for each cell's size", "in_the_first_supercell_at_one_k_point_eV": 0.23, "in_96_atoms_with_four_k_points_eV": 0.27, "note": "With those four the defect's level is a partly filled band, which can hide a real Jahn–Teller distortion, so that cell's value may itself be too low."}, "charge_before": 1, "captures": "electron", "zero_phonon_line_eV": 0.75, "relaxation_energy_eV": 0.29, "mean_phonon_energy_meV": 18, "huang_rhys_factor": 16.7, "classical_barrier_to_nonradiative_capture_eV": 0.18, "emission_peak_if_radiative_eV": 0.46, "emission_width_at_300_K_eV": 0.3}}}, "DD-RSH-CAM": {"method": {"name": "DD-RSH-CAM supercell at one k-point, with the atoms relaxed from where r²SCAN+rVV10 left them after a search in PBEsol, and corrected for its size, with r²SCAN+rVV10's changes of energy in a larger supercell of 96 atoms at four k-points", "program": "Our DFT code, after the semilocal runs in VASP 6.6.1, with our own scripts for the search, the relaxations and the size correction", "known_error": "As it's run here, 20 levels of single donors were 0.15 eV from measured ones on average, or 50% of their mean depth, and mostly too deep. The tests of the method as it's run here weren't blind: the calculation, and our rules for which values count, were refined after results on those cases had been seen, though nothing was fitted to them. With an earlier build of VASP, no larger supercell and the atoms held, a blind test missed our pass mark on 17 donors, whose depths were 0.19 eV from measured ones on average (79% of the mean depth)."}, "values": {"host_band_gap_eV": 1.32, "stable_charges": [1, 0, -1], "transition_levels": [{"charges": "+1/0", "above_valence_band_eV": 0.53, "below_conduction_band_eV": 0.79}, {"charges": "0/-1", "above_valence_band_eV": 1.18, "below_conduction_band_eV": 0.14}], "capture_of_a_carrier": {"check_of_the_relaxation_energy": {"method": "r²SCAN+rVV10 in VASP, on its own structures, corrected for each cell's size", "in_the_first_supercell_at_one_k_point_eV": 0.23, "in_96_atoms_with_four_k_points_eV": 0.27, "note": "With those four the defect's level is a partly filled band, which can hide a real Jahn–Teller distortion, so that cell's value may itself be too low."}, "charge_before": 1, "captures": "electron", "zero_phonon_line_eV": 0.79, "relaxation_energy_eV": 0.29, "mean_phonon_energy_meV": 16, "huang_rhys_factor": 18.4, "classical_barrier_to_nonradiative_capture_eV": 0.21, "emission_peak_if_radiative_eV": 0.5, "emission_width_at_300_K_eV": 0.29}}}}, "agreement": "The functionals r²SCAN+rVV10, HSE06 and DD-RSH-CAM agree that this defect can turn positive (a donor level) or negative (an acceptor level), and that it is stable at a charge of +1, 0 and −1. A level counts here however deep it is, and needn't dope the crystal. Of the levels that can be compared, (+1/0) differs most: r²SCAN+rVV10, HSE06 and DD-RSH-CAM put it 52%, 42% and 40% of the way up their gaps, and differ by 12% of the gap. These results aren't independent: the hybrids start from r²SCAN+rVV10's structures and spins, or from each other's, and try no other charge, and r²SCAN+rVV10 takes HSE06's band edges. At a charge of −1 their spins differ, with a net moment of 0 μB in r²SCAN+rVV10, 2 μB in HSE06 and 2 μB in DD-RSH-CAM.", "formation_energy_from_the_elements_in_mid_gap": {"about": "The guest comes from its element at 0 K, and any atom that it replaces returns to its own, so no compound limits their chemical potentials. The Fermi level is in the middle of HSE06's gap, and each method has its own lowest charge there. The elements have r²SCAN's structures and magnetic orders in each method, but for weak moments and moves worth under 0.05 eV, and any change that r²SCAN found in a larger supercell is added in each. Unless it's noted otherwise, the r²SCAN and rev-vdW-DF2 values are VASP's, shifted by our DFT code's difference from it on single points in r²SCAN. The HSE06 value comes from the same code and supercells as its levels, with no dispersion forces. The rev-vdW-DF2 value comes from single points in VASP on r²SCAN's structures and spins, at each charge within 0.5 eV of the lowest in r²SCAN. HSE06's and rev-vdW-DF2's formation energies haven't been checked against measurements. The charge in mid-gap is +1 in r²SCAN+rVV10, 0 in HSE06, +1 in rev-vdW-DF2.", "r²SCAN+rVV10": {"program": "VASP, shifted towards our DFT code", "charge": 1, "energy_eV": -0.61}, "HSE06": {"program": "our DFT code", "charge": 0, "energy_eV": -0.37, "by_charge_with_fermi_level_at_valence_band_top_eV": {"+1": -0.92, "0": -0.37, "−1": 0.83}}, "rev-vdW-DF2": {"program": "VASP, shifted towards our DFT code", "charge": 1, "energy_eV": -0.35}, "agreement": {"on_the_sign": "they agree", "spread_eV": 0.26, "spread_as_percent_of_the_mean_size": 59}}, "explaining_quantities": {"about": "These are for the first supercell, and the charges that came out stable, except those whose energy is only an estimate. Each functional relaxes from the last one's structure, and stops once it's predicted to gain under 8 meV more (16 in r²SCAN, after its first step), so distances may be a few hundredths of an Å off its own minimum, or still the last one's. One k-point can split bonds that should be equal, by as much as 6% for a soft centre in a narrow gap, and so a splitting of that size doesn't show a real distortion. A guest's move off its site may be false too. Orbitals are Kohn–Sham ones at the supercell's one k-point, which misses the band edges, and count from that functional's own valence-band top with no correction for the cell's charge, so they aren't transition levels. The nearest atoms needn't all be bonded.", "host_band_edges_on_r²SCAN+rVV10's_structure_with_the_mean_potentials_aligned": {"r²SCAN+rVV10": {"valence_band_top_eV": 0.0, "conduction_band_bottom_eV": 1.03}, "HSE06": {"valence_band_top_eV": -0.29, "conduction_band_bottom_eV": 1.14}}, "host_static_permittivity_in_r²SCAN_principal_values": [5.9, 14.9, 14.9], "r²SCAN+rVV10": {"moments_and_shares": "within VASP's atomic spheres", "nearest_atoms_of_the_replaced_atom_Å": {"Mo": [2.4, 2.4, 2.4]}, "by_charge": {"+1": {"no_atom_moved_in_this_functional": true, "nearest_atoms_Å": {"Mo": [2.21, 2.21, 2.21]}, "guest_off_its_site_Å": 0.33, "largest_move_of_a_host_atom_Å": 0.03, "the_cell's_moment_μB": 0, "highest_filled_orbital": {"eV": -0.56, "percent_on_the_guest": 0}, "lowest_empty_orbital": {"eV": 0.88, "percent_on_the_guest": 4}}, "0": {"no_atom_moved_in_this_functional": true, "nearest_atoms_Å": {"Mo": [2.16, 2.16, 2.64]}, "guest_off_its_site_Å": 0.36, "largest_move_of_a_host_atom_Å": 0.14, "the_cell's_moment_μB": 1, "moment_on_the_guest_μB": 0.05, "highest_filled_orbital": {"eV": 0.21, "percent_on_the_guest": 6}, "lowest_empty_orbital": {"eV": 1.01, "percent_on_the_guest": 4}}, "-1": {"is_settled": false, "no_atom_moved_in_this_functional": true, "nearest_atoms_Å": {"Mo": [2.16, 2.17], "S": [2.77]}, "guest_off_its_site_Å": 0.49, "largest_move_of_a_host_atom_Å": 0.2, "the_cell's_moment_μB": 0, "highest_filled_orbital": {"eV": 0.51, "percent_on_the_guest": 4}, "lowest_empty_orbital": {"eV": 1.1, "percent_on_the_guest": 2}}}}, "HSE06": {"moments_and_shares": "Hirshfeld's and Voronoi's, in our DFT code", "nearest_atoms_of_the_replaced_atom_Å": {"Mo": [2.39, 2.39, 2.39]}, "by_charge": {"+1": {"no_atom_moved_in_this_functional": true, "nearest_atoms_Å": {"Mo": [2.2, 2.2, 2.2]}, "guest_off_its_site_Å": 0.33, "largest_move_of_a_host_atom_Å": 0.03, "the_cell's_moment_μB": 0, "highest_filled_orbital": {"eV": -0.63, "percent_on_the_guest": 0}, "lowest_empty_orbital": {"eV": 1.28, "percent_on_the_guest": 2}}, "0": {"nearest_atoms_Å": {"Mo": [2.14, 2.14, 2.65]}, "guest_off_its_site_Å": 0.36, "largest_move_of_a_host_atom_Å": 0.16, "the_cell's_moment_μB": 1, "moment_on_the_guest_μB": 0.06, "highest_filled_orbital": {"eV": -0.13, "percent_on_the_guest": 7}, "lowest_empty_orbital": {"eV": 1.45, "percent_on_the_guest": 3}}, "-1": {"nearest_atoms_Å": {"Mo": [2.09, 2.46, 2.56]}, "guest_off_its_site_Å": 0.3, "largest_move_of_a_host_atom_Å": 0.12, "the_cell's_moment_μB": 2, "moment_on_the_guest_μB": 0.12, "highest_filled_orbital": {"eV": 0.27, "percent_on_the_guest": 7}, "lowest_empty_orbital": {"eV": 1.52, "percent_on_the_guest": 1}}}}, "DD-RSH-CAM": {"moments_and_shares": "Hirshfeld's and Voronoi's, in our DFT code", "nearest_atoms_of_the_replaced_atom_Å": {"Mo": [2.39, 2.39, 2.39]}, "by_charge": {"+1": {"no_atom_moved_in_this_functional": true, "nearest_atoms_Å": {"Mo": [2.2, 2.2, 2.2]}, "guest_off_its_site_Å": 0.33, "largest_move_of_a_host_atom_Å": 0.03, "the_cell's_moment_μB": 0, "highest_filled_orbital": {"eV": -0.61, "percent_on_the_guest": 0}, "lowest_empty_orbital": {"eV": 1.3, "percent_on_the_guest": 2}}, "0": {"nearest_atoms_Å": {"Mo": [2.13, 2.13, 2.65]}, "guest_off_its_site_Å": 0.37, "largest_move_of_a_host_atom_Å": 0.16, "the_cell's_moment_μB": 1, "moment_on_the_guest_μB": 0.05, "highest_filled_orbital": {"eV": -0.16, "percent_on_the_guest": 6}, "lowest_empty_orbital": {"eV": 1.46, "percent_on_the_guest": 3}}, "-1": {"nearest_atoms_Å": {"Mo": [2.08, 2.46, 2.56]}, "guest_off_its_site_Å": 0.31, "largest_move_of_a_host_atom_Å": 0.13, "the_cell's_moment_μB": 2, "moment_on_the_guest_μB": 0.13, "highest_filled_orbital": {"eV": 0.21, "percent_on_the_guest": 7}, "lowest_empty_orbital": {"eV": 1.53, "percent_on_the_guest": 1}}}}}, "structure": {"host": {"relaxed_in": "r²SCAN+rVV10", "relaxed_by": "our DFT code", "cell": {"a": 3.175, "c": 18.585}, "sites": [["Mo", "3a", 0, 0, 0], ["S", "3a", 0, 0, 0.2497], ["S", "3a", 0, 0, 0.417]], "starting_structure": "a measured one from the Crystallography Open Database"}, "defect_in_r²SCAN+rVV10": {"supercell_vectors_Å": [[6.351, -3.667, -6.195], [0.0, 7.333, -6.195], [6.351, 3.667, 6.195]], "the_16_nearest_atoms_from_the_guest_by_charge_Å": {"+1": [["Mo", 0.0, -1.83, -1.25], ["Mo", -1.58, 0.91, -1.25], ["Mo", 1.58, 0.91, -1.25], ["S", 0.0, 0.0, -2.8], ["S", -1.58, 2.72, 0.32], ["S", 1.58, 2.72, 0.32], ["S", 3.14, 0.0, 0.32], ["S", -3.14, 0.0, 0.32], ["S", -1.57, -2.73, 0.32], ["S", 1.57, -2.73, 0.32], ["Mo", 0.0, 3.64, -1.24], ["Mo", 3.15, -1.82, -1.24], ["Mo", -3.15, -1.82, -1.24], ["S", 1.59, 0.92, 3.42], ["S", -1.59, 0.92, 3.42], ["S", 0.0, -1.84, 3.42]], "0": [["Mo", -1.56, 0.64, -1.34], ["Mo", 1.56, 0.64, -1.34], ["Mo", 0.0, -2.2, -1.47], ["S", 0.0, -0.3, -2.89], ["S", -1.58, 2.46, 0.21], ["S", 1.58, 2.46, 0.21], ["S", 3.14, -0.3, 0.21], ["S", -3.14, -0.3, 0.21], ["S", 1.55, -3.02, 0.17], ["S", -1.55, -3.02, 0.17], ["Mo", 0.0, 3.36, -1.36], ["S", 1.59, 0.63, 3.29], ["S", -1.59, 0.63, 3.29], ["S", 0.0, -2.13, 3.29], ["Mo", 3.15, -2.12, -1.36], ["Mo", -3.15, -2.12, -1.36]], "-1, not settled": [["Mo", -1.52, 0.43, -1.47], ["Mo", 1.53, 0.43, -1.48], ["S", -1.57, 2.28, 0.05], ["S", 1.59, 2.27, 0.05], ["Mo", 0.02, -2.38, -1.71], ["S", 0.01, -0.48, -3.08], ["S", -3.12, -0.52, 0.05], ["S", 3.13, -0.52, 0.05], ["S", -1.5, -3.17, -0.03], ["S", -1.57, 0.43, 3.12], ["Mo", 0.01, 3.18, -1.51], ["S", 1.53, -3.18, -0.02], ["S", 1.59, 0.44, 3.12], ["S", 0.01, -2.32, 3.12], ["S", -1.59, 2.24, -3.05], ["S", 1.6, 2.24, -3.05]]}}}, "notes": {"on all the methods": ["Charges from +1 to −1 were calculated, in a supercell of 48 atoms whose images lie 9.6 Å apart. There, at one mean-value k-point, away from Γ, VASP relaxed 39 defect structures with PBEsol, and then, with r²SCAN+rVV10, the best at each charge that the defect held. A relaxation stops, often at its first step in the second functional, once it is predicted to gain under 4 meV more in the first or 8 meV in the second (16 after its first step), and that gain is counted. One that runs out of steps may have up to 50 meV left. The size correction (after Kumagai and Oba) uses a static permittivity of 5.9 to 14.9 by axis. That correction takes the crystal as uniform, and served for the search's comparisons of sites, structures and spins in PBEsol and r²SCAN+rVV10, and for relaxation energies. For the formation energies and levels it was then replaced, in each functional and supercell, by a like correction for a Gaussian charge in a stack of dielectric slabs, one for each layer, with 0.7 Å of vacuum between them and the same overall permittivities. That includes a dipole across the nearest gap between layers, whose size was matched to the far atoms' potentials. None of the tests against measurements used the slabs. Of the structures in PBEsol, 12 began from random distortions on the reported site, at charges of +1, 0 and −1. Where PBEsol left other forms near the best there, the lowest few were relaxed in r²SCAN+rVV10 too. Last, four in PBEsol began from the best structure of a nearby charge. That stage found no clearly lower state that is counted. Since the first supercell's size can decide between close structures, one more of them, at a charge of 0, was relaxed in r²SCAN+rVV10 in a larger one too. No clearly lower state came of that. Each of two sites of S had its own search through the charges. The numbers here are for the site S2, on which the defect costs least in r²SCAN+rVV10, to within 0.05 eV, at a charge of 0.", "The levels on the other site are only for information, and are from r²SCAN+rVV10's energies in the first supercell, counted from HSE06's valence-band top. On S1 it costs as much in mid-gap, and has (+1/0) at 0.74 eV; (0/−1) at 1.26 eV.", "Only the nearest neighbours are listed, so longer bonds may be left out.", "An element's sites are numbered in the order in which the structure lists them.", "Every value leaves out spin–orbit coupling, which in r²SCAN+rVV10 narrows the host's gap by 0.03 eV (3%).", "The host was relaxed with its symmetry kept. On a coarser k-mesh that both codes took, VASP's gap with the supercell's PAW files differs from our DFT code's in HSE06 by +0.014 eV (+1.0%), and in DD-RSH-CAM by +0.005 eV (+0.4%).", "DD-RSH-CAM's share of exact exchange comes from the electronic permittivity in r²SCAN, and wasn't made self-consistent. Fitted to the screening in the random-phase approximation on r²SCAN's bands, its inverse range is 1.39 Å⁻¹.", "The search can still miss a lower structure. In 91 settled defects of a random sample, twelve further random starting structures at each charge that they held lowered the least energy at some Fermi level by over 0.1 eV in 11, in r²SCAN's first supercell. The median of those falls was 0.4 eV (17% of the gap), and the largest 1.9 eV. Counting unstable charges too, 27 of 424 states fell by over 0.1 eV. This record's values include no such further random structures.", "To scale any error here, 0.1 eV is 7% of this crystal's gap in HSE06. The tests and other runs of ours that the methods' notes cite mostly used earlier builds of the programs."], "on r²SCAN+rVV10": ["Aligned by the mean electrostatic potential, HSE06's valence-band top lies 0.29 eV below r²SCAN+rVV10's, and its conduction-band bottom 0.11 eV above r²SCAN+rVV10's, whose gap is 1.03 eV with the supercell's settings. Unless it is said below, a deep level stays put while those edges move, so its depth changes by that edge's shift.", "With r²SCAN+rVV10, VASP also relaxed the states that are stable or nearly so in a larger supercell, of 96 atoms whose images lie 12.7 Å apart, and corrected them likewise. That changed their energies by +0.02 eV at +1, +0.03 eV at 0, +0.05 eV at 0 with the electron trapped and +0.07 eV at −1. In that cell they and the perfect crystal were last relaxed with four k-points in place of one, which by itself changed their energies by up to 0.03 eV, except that a state with a trapped or a widely spread carrier kept one, and takes that change from a state without it. The results include those changes, while the structures and the relaxation that follows a capture are the first cell's. Any other charge takes the change of the nearest one that was repeated without a trapped carrier. Counting from the valence-band top, the first cell alone gave (+1/0) at 0.75 eV; (0/−1) at 1.27 eV.", "At a charge of +1, it has 3 Mo at 2.21 Å, where S had 3 Mo at 2.40 Å, and lies 0.3 Å off the site. At a charge of 0, with one unpaired electron and 65% of the atoms' spin on one Mo, it has 2 Mo at 2.16 Å, where S had 3 Mo at 2.40 Å (of which 1 Mo is now 2.64 Å away), and lies 0.4 Å off the site. At a charge of −1, it has 2 Mo at 2.17 Å, where S had 3 Mo at 2.40 Å (of which 1 Mo is now 2.93 Å away), and lies 0.5 Å off the site.", "At a charge of 0 the defect can capture a hole from the valence-band top, which frees 0.75 eV. The atoms then move, by 2.2 amu^½ Å in mass-weighted distance, and give 0.36 eV to phonons, so the emission peaks at 0.39 eV. By the forces that set off that motion, the phonons' mean energy is 24 meV, and so the Huang–Rhys factor is 15. That makes the band 0.22 eV wide at half its height in the cold, and 0.33 eV at 300 K. The two states' parabolas cross 0.10 eV up, which is the classical barrier to capture without light. Any error in HSE06's gap passes into these energies. Stiff modes rule the phonons' mean energy, so the Huang–Rhys factor is a lower bound. In our tests of an earlier version of this method in GaN, emission peaks were 0.15 to 0.9 eV too low, or 4 to 26% of its gap.", "Each layer's mean position in its plane was held, since in a supercell one defect can make whole layers slide, as it couldn't in a large crystal. The spin isn't settled, since in the first supercell, with two unpaired electrons the charge of −1 lies only about 0.04 eV higher than with none.", "F₂ is taken as no richer than at 1000 K and 1 bar, and all else is at 0 K.", "The chemical potentials rest on energies at 0 K in r²SCAN+rVV10, by our DFT code, of the elements, the host and any competing phases, each relaxed within its symmetry and searched for lower magnetic states in small cells. Those phases were picked from lists of known and predicted crystals by earlier calculations and learned potentials' estimates, so one may have been missed. Unmeasured cells that seem to be only the host with a little of the guest weren't counted."], "on HSE06": ["Our DFT code then relaxed the perfect cell and five of the defect's structures in HSE06, on the same lattice but without dispersion forces. The perfect cell's atoms moved by up to 0.02 Å, which gained 0.12 eV, and the defect's structures were given the same moves beforehand. The valence-band top and the gap of 1.30 eV are HSE06's by our DFT code for the crystal's own cell, whose atoms were relaxed likewise, but on a k-mesh and with its symmetry kept. That narrowed the gap by 0.13 eV.", "At each structure's end our DFT code searched for a lower electronic state, with the net spin free. The atoms were held in that search, so it can miss a state that is lower only once they have moved. For the states that count it found none more than 0.03 eV lower.", "With r²SCAN+rVV10, VASP also relaxed the states that are stable or nearly so in a larger supercell, of 96 atoms whose images lie 12.7 Å apart, and corrected them likewise. That changed their energies by +0.02 eV at +1, +0.03 eV at 0 and +0.07 eV at −1. In that cell they and the perfect crystal were last relaxed with four k-points in place of one, which by itself changed their energies by up to 0.03 eV, except that a state with a trapped or a widely spread carrier kept one, and takes that change from a state without it. HSE06 wasn't run in that cell, and its energies at those charges are given the same changes. Any other charge takes the change of the nearest one that was repeated without a trapped carrier. Where its own electron is spread and not trapped, that state takes the change of the one without it.", "As the Fermi level rises through the gap, the defect's charge goes from +1 to 0, then −1. (+1/0) lies 0.55 eV above the valence-band top and 0.75 eV below the conduction-band bottom. (0/−1) lies 1.20 eV above the valence-band top and 0.10 eV below the conduction-band bottom.", "Counting from the valence-band top, the study from r²SCAN+rVV10's energies, in HSE06's gap of 1.43 eV on r²SCAN's structure, has (+1/0) at 0.75 eV; (0/−1) at 1.31 eV.", "At a charge of +1, it has 3 Mo at 2.20 Å, where S had 3 Mo at 2.39 Å, and lies 0.3 Å off the site. At a charge of 0, with one unpaired electron and 65% of the atoms' spin on one Mo, it has 2 Mo at 2.14 Å, where S had 3 Mo at 2.39 Å (of which 1 Mo is now 2.65 Å away), and lies 0.4 Å off the site. At a charge of −1, with two unpaired electrons and 68% of the atoms' spin on two Mo, it has 3 Mo at 2.09 to 2.56 Å, where S had 3 Mo at 2.39 Å, and lies 0.3 Å off the site.", "The defect's own relaxation in HSE06 gained 0.00 eV at +1, 0.01 eV at 0 and 0.03 eV at −1.", "At a charge of +1 the defect can capture an electron from the conduction-band bottom, which frees 0.75 eV. The atoms then move, by 2.4 amu^½ Å in mass-weighted distance, and give 0.29 eV to phonons, so the emission peaks at 0.46 eV. By the forces that set off that motion, the phonons' mean energy is 18 meV, and so the Huang–Rhys factor is 17. That makes the band 0.17 eV wide at half its height in the cold, and 0.30 eV at 300 K. The two states' parabolas cross 0.18 eV up, which is the classical barrier to capture without light. Any error in HSE06's gap passes into these energies. Stiff modes rule the phonons' mean energy, so the Huang–Rhys factor is a lower bound. This hybrid's light, as it's calculated here, wasn't checked against measurement.", "Each layer's mean position in its plane was held, since in a supercell one defect can make whole layers slide, as it couldn't in a large crystal.", "The level (0/−1) lies so near the conduction-band bottom that the charge −1 may not be stable."], "on DD-RSH-CAM": ["Our DFT code then relaxed the perfect cell and five of the defect's structures in DD-RSH-CAM, on the same lattice but without dispersion forces. The perfect cell's atoms moved by up to 0.02 Å, which gained 0.13 eV, and the defect's structures were given the same moves beforehand. The valence-band top and the gap of 1.32 eV are DD-RSH-CAM's by our DFT code for the crystal's own cell, whose atoms were relaxed likewise, but on a k-mesh and with its symmetry kept. That narrowed the gap by 0.13 eV. DD-RSH-CAM's share of exact exchange falls from 100% at short range to 8% at long range, which is the inverse of the crystal's electronic permittivity, and is half way between at 0.3 Å. Where a band edge is made of d levels whose shell isn't full, DD-RSH-CAM's gap can be far too wide: by 1 to 3 eV in the monoxides from MnO to NiO (Liu et al., 2020, J. Phys.: Condens. Matter 32, 015502). In our tests it is 0.7 eV too wide in TiO₂, whose shell is empty, and in LiCoO₂, whose cobalt has no moment, it is 6.5 eV where HSE06 gives 4.2.", "At each structure's end our DFT code searched for a lower electronic state, with the net spin free. The atoms were held in that search, so it can miss a state that is lower only once they have moved. For the states that count it found none more than 0.03 eV lower.", "With r²SCAN+rVV10, VASP also relaxed the states that are stable or nearly so in a larger supercell, of 96 atoms whose images lie 12.7 Å apart, and corrected them likewise. That changed their energies by +0.02 eV at +1, +0.03 eV at 0 and +0.07 eV at −1. In that cell they and the perfect crystal were last relaxed with four k-points in place of one, which by itself changed their energies by up to 0.03 eV, except that a state with a trapped or a widely spread carrier kept one, and takes that change from a state without it. DD-RSH-CAM wasn't run in that cell, and its energies at those charges are given the same changes. Any other charge takes the change of the nearest one that was repeated without a trapped carrier. Where its own electron is spread and not trapped, that state takes the change of the one without it.", "As the Fermi level rises through the gap, the defect's charge goes from +1 to 0, then −1. (+1/0) lies 0.53 eV above the valence-band top and 0.79 eV below the conduction-band bottom. (0/−1) lies 1.18 eV above the valence-band top and 0.14 eV below the conduction-band bottom.", "Counting from the valence-band top, the study from r²SCAN+rVV10's energies, in HSE06's gap of 1.4 eV, has (+1/0) at 0.75 eV; (0/−1) at 1.31 eV. That puts (+1/0) 0.68 eV and (0/−1) 0.12 eV below HSE06's conduction-band bottom.", "At a charge of +1, it has 3 Mo at 2.20 Å, where S had 3 Mo at 2.39 Å, and lies 0.3 Å off the site. At a charge of 0, with one unpaired electron and 66% of the atoms' spin on one Mo, it has 2 Mo at 2.13 Å, where S had 3 Mo at 2.39 Å (of which 1 Mo is now 2.65 Å away), and lies 0.4 Å off the site. At a charge of −1, with two unpaired electrons and 68% of the atoms' spin on two Mo, it has 3 Mo at 2.08 to 2.56 Å, where S had 3 Mo at 2.39 Å, and lies 0.3 Å off the site.", "The defect's own relaxation in DD-RSH-CAM gained 0.00 eV at +1, 0.02 eV at 0 and 0.03 eV at −1.", "At a charge of +1 the defect can capture an electron from the conduction-band bottom, which frees 0.79 eV. The atoms then move, by 2.4 amu^½ Å in mass-weighted distance, and give 0.29 eV to phonons, so the emission peaks at 0.50 eV. By the forces that set off that motion, the phonons' mean energy is 16 meV, and so the Huang–Rhys factor is 18. That makes the band 0.16 eV wide at half its height in the cold, and 0.29 eV at 300 K. The two states' parabolas cross 0.21 eV up, which is the classical barrier to capture without light. Any error in DD-RSH-CAM's gap passes into these energies. Stiff modes rule the phonons' mean energy, so the Huang–Rhys factor is a lower bound. This hybrid's light, as it's calculated here, wasn't checked against measurement.", "Each layer's mean position in its plane was held, since in a supercell one defect can make whole layers slide, as it couldn't in a large crystal."]}, "run_times": ["HSE06 single point, with a search for lower states, in our DFT code, 2 runs (48 atoms): 464 to 1,116 s each on 8 vCPUs (Intel Xeon).", "HSE06 relaxation, with a search for lower states, in our DFT code, 7 runs (48 atoms): 212 to 1,941 s each on 8 vCPUs (AMD EPYC, Intel Xeon).", "HSE06 band edges of the host in our DFT code, 2 runs (3 atoms): 19 to 20 s each on 16 vCPUs (AMD EPYC, Intel Xeon).", "HSE06 relaxation of the host's own cell in our DFT code (3 atoms): 12 s on 8 vCPUs (AMD EPYC).", "DD-RSH-CAM single point, with a search for lower states, in our DFT code, 2 runs (48 atoms): 1,119 to 1,403 s each on 8 vCPUs (AMD EPYC, Intel Xeon).", "DD-RSH-CAM relaxation, with a search for lower states, in our DFT code, 7 runs (48 atoms): 225 to 1,555 s each on 8 vCPUs (AMD EPYC, Intel Xeon).", "DD-RSH-CAM band edges of the host in our DFT code, 2 runs (3 atoms): 22 to 26 s each on 16 vCPUs (Intel Xeon).", "DD-RSH-CAM relaxation of the host's own cell in our DFT code (3 atoms): 15 s on 8 vCPUs (Intel Xeon).", "HSE06 single point of a reference in our DFT code, 2 runs (2 to 32 atoms): 5 to 114 s each on 8 vCPUs (AMD EPYC).", "r²SCAN+rVV10 single point, with a search for lower states, in our DFT code, 4 runs (48 atoms): 59 to 192 s each on 8 vCPUs (AMD EPYC, Intel Xeon).", "r²SCAN+rVV10 single point of a reference in our DFT code, 2 runs (2 to 32 atoms): 4 to 9 s each on 8 vCPUs (AMD EPYC).", "G₀W₀ of the host in our DFT code (3 atoms): 82 s on 16 vCPUs (Intel Xeon).", "G₀W₀ of a doped supercell in our DFT code, 2 runs (48 atoms): 38 to 40 s each on 16 vCPUs (AMD EPYC)."]}